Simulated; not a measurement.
{"formula": "Ba3Dy4O9", "space_group": "R32", "property": "point defect", "of": {"defect": "O vacancy", "site_is_one_of": [["O", "9d", 0.5647, 0, 0], ["O", "18f", 0.0138, 0.4445, 0.4439]]}, "method": {"name": "HSE06 supercell at one k-point, with the atoms held where r²SCAN left them after a search in PBEsol, and corrected for its size", "program": "VASP 6.6.1, with our DFT code for the band gap and the permittivities, and pydefect 0.10.1 for the correction", "known_error": "Seven anion vacancies' levels were 0.5 eV from measured ones on average."}, "notes": ["Charges from +2 to 0 were calculated, in a supercell of 64 atoms whose images lie 11.0 Å apart. There, at one mean-value k-point, away from Γ, VASP relaxed eight defect structures with PBEsol, and then, with r²SCAN, the best at each charge that the defect held. A relaxation stops, often at its first step in the second functional, once it is predicted to gain under 4 meV more in the first or 8 meV in the second, and that gain is counted. One that runs out of steps may have up to 50 meV left. The size correction (after Kumagai and Oba) uses a static permittivity taken as 20 to 90 by axis. In our DFT code's perturbation theory with r²SCAN a polar vibration is too near zero in frequency to fix the permittivity, and that vibration is taken as real and very soft.", "The remaining notes are on the crystal's structure and ground state.", "A measured crystal that otherwise matches it is reported with a distortion to a lower symmetry, which the calculated one lacks.", "Dy is calculated as trivalent, with its 4f electrons held in the core, so their moment and levels are left out. Its PAW file is pslibrary's, regenerated with an added f projector that was set by agreement with VASP.", "The gap in r²SCAN is usually too narrow, but the 4f levels that are left out, above all Pr's and Tb's, can really lie inside a wide gap, and make the real one narrower still."], "caution": "Some of these results are doubtful; see the notes after them.", "structure": {"cell": {"a": 6.094, "c": 25.412}, "sites": [["Ba", "3a", 0, 0, 0], ["Ba", "6c", 0, 0, 0.4171], ["Dy", "6c", 0, 0, 0.1565], ["Dy", "6c", 0, 0, 0.2819], ["O", "9d", 0.5647, 0, 0], ["O", "18f", 0.0138, 0.4445, 0.4439]], "relaxed_in": "r²SCAN", "starting_structure": "a measured one from the Crystallography Open Database"}, "values": {"host_band_gap_eV": 4.71, "stable_charges": [2, 1, 0], "further_charges_may_be_stable": true, "transition_levels": [{"charges": "+2/+1", "above_valence_band_eV": 3.0, "below_conduction_band_eV": 1.72}, {"charges": "+1/0", "above_valence_band_eV": 3.94, "below_conduction_band_eV": 0.77}]}, "ground_state": {"method": "r²SCAN", "program": "our DFT code", "energy_above_hull_meV_per_atom": 21, "magnetic_order_without_4f_moments": "none"}, "notes_on_the_results": {"notes": ["The perfect crystal gains by a distortion that a defect or a carrier set off in another calculation, so it is probably unstable at 0 K, and these numbers are for the undistorted form.", "VASP then ran HSE06 on three of the defect's structures and on the perfect cell, with the atoms held. Those are the states that were stable in r²SCAN or might become so, and the hybrid hasn't tested any other charge. The valence-band top is the perfect cell's highest level, moved by r²SCAN's step from its k-point to the true top, and the gap of 4.7 eV is HSE06's by our DFT code. The 4f electrons of Dy are held in the core, so any band edge, level or trapping that they would bring is left out.", "As the Fermi level rises through the gap, the defect's charge goes from +2 to +1, then 0. (+2/+1) lies 3.00 eV above the valence-band top and 1.72 eV below the conduction-band bottom. (+1/0) lies 3.94 eV above the valence-band top and 0.77 eV below the conduction-band bottom. No negative state was found to be stable in the gap.", "Counting from the valence-band top, the study from r²SCAN's energies, in the same gap, has (+2/+1) at 3.03 eV; (+1/0) at 3.93 eV.", "At a charge of +2, its 2 nearest Dy (at first 2.23 Å away) move about 0.15 Å outwards, and its nearest Ba (at first 2.65 Å away) moves about 0.15 Å outwards. At a charge of +1, with one unpaired electron and 53% of the atoms' spin on two Dy, its 2 nearest Dy (at first 2.23 Å away) move about 0.1 Å outwards, and its nearest Ba (at first 2.65 Å away) moves about 0.05 Å outwards. At a charge of 0, its 2 nearest Dy (at first 2.23 Å away) move about 0.05 Å outwards, and its nearest Ba (at first 2.65 Å away) moves about 0.05 Å outwards.", "It didn't settle on every site, so a lower one may have been missed. No run was made at a negative charge, since the search stops where PBEsol shows no level of the defect's own for more electrons, so such a state isn't ruled out.", "HSE06 often makes so wide a gap too narrow, by a few tenths of an eV or, in the widest, by over 2 eV, so levels may lie further from one edge or both than is given, and one just inside the true gap may be missed.", "The remaining notes are on the crystal's structure and ground state.", "The crystal's relaxation began in space group R3 with 16 atoms in the primitive cell, and ended within 0.03 Å of the higher symmetry of space group R32."]}, "run_times": {"this_property": ["Our DFT code, r²SCAN single point (16 atoms, 32 k-points): 12 s on 4 vCPUs (AMD EPYC).", "Our DFT code, r²SCAN single point (16 atoms, 196 k-points): 11 s on 16 vCPUs (AMD EPYC).", "Our DFT code, HSE06 single point with band energies (16 atoms, 25 k-points, bands at 5 k-points): 2.2 min on 16 vCPUs (AMD EPYC).", "Our DFT code, r²SCAN single point with band energies (16 atoms, 81 k-points, bands at 4 k-points): 20 s on 4 vCPUs (AMD EPYC).", "Our DFT code, r²SCAN DFPT Γ-point phonons, permittivity and Born charges with their ground state (16 atoms, 32 k-points, 144-point k-mesh for the field's response in a reduced basis): 8.0 min on 16 vCPUs (AMD EPYC).", "pydefect, finite-size charge corrections, 10 runs: 2 to 3 s each on 4 vCPUs (AMD EPYC), summing to 25 s.", "Its runs, timed or not, include those on the perfect crystal, and the semilocal search for the defect's structures."]}}